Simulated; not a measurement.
{"formula": "BaCa2PtO5", "space_group": "Immm", "property": "lattice thermal conductivity", "of": {"temperature_K": 300}, "method": {"name": "harmonic phonons by finite displacements in r²SCAN", "program": "Our DFT code for the forces and phonopy 4.13 for the interpolation, with our own scripts for the force constants and sums", "known_error": "In our tests of r²SCAN, 11 of 136 crystals with a measured structure had an imaginary mode, and in 7 crystals whose lowest mode was at 20i to 73i cm⁻¹, VASP's lay within 9 cm⁻¹ of it."}, "notes": ["Wavevectors q are in the reciprocal axes of the conventional cell.", "The values leave out spin–orbit coupling."], "caution": "The crystal's structure or ground state is in some doubt; see the notes after the results.", "structure": {"cell": {"a": 3.919, "b": 5.79, "c": 11.159}, "sites": [["Ba", "2a", 0, 0, 0], ["Ca", "4j", 0.5, 0, 0.2876], ["Pt", "2c", 0.5, 0.5, 0], ["O", "2d", 0.5, 0, 0.5], ["O", "8l", 0, 0.2346, 0.3639]], "relaxed_in": "r²SCAN", "starting_structure": "a calculated one from the Alexandria database"}, "values": {"conductivity_W_per_m_K": null}, "ground_state": {"method": "r²SCAN", "program": "our DFT code", "energy_above_hull_meV_per_atom": 33, "magnetic_order": "none"}, "notes_on_the_results": {"notes": ["No conductivity was calculated, since the Boltzmann equation needs every phonon to be real.", "There are imaginary modes at 5 of the 5 wavevectors that were calculated. The lowest calculated mode is 332i cm⁻¹ at q = (1/2, 0, 1/2). It has 100% of its kinetic energy on O, and moves the atoms mostly along b. O moves furthest. So the crystal would distort at 0 K.", "The remaining notes are on the crystal's structure and ground state.", "In r²SCAN, a gap as narrow as this crystal's is often half the real one, or less."]}, "run_times": {"this_property": ["Our DFT code, r²SCAN single point (9 atoms, 480 k-points): 21 s on 4 vCPUs (AMD EPYC).", "Our DFT code, r²SCAN single point, 45 runs: from 11 s (9 atoms, 480 k-points) to 33 s (18 atoms, 240 k-points) on 16 vCPUs (AMD EPYC), summing to 17 min.", "Our DFT code, r²SCAN DFPT permittivity and Born charges with their ground state (9 atoms, 192 k-points, 768-point k-mesh for the density and further k-points of its own for the field's response): 55 s on 16 vCPUs (AMD EPYC).", "phonopy, phonon spectrum and thermal properties from given force constants (9 atoms): 4 s on 4 vCPUs (AMD EPYC).", "phonopy, phonon density of states from given force constants (9 atoms): 2 s on 4 vCPUs (AMD EPYC).", "Together these used 4.9 vCPU-hours."]}}